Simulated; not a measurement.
{"material": "amorphous Na₂Si₂O₅", "defect": "Fe in place of Si", "method": "These results are calculated by density functional theory, in the hybrid HSE06 unless a key names another functional. The film is modelled by 6 periodic cells, with no surface, which were chosen from 8 for a low energy, a wide gap and few dangling bonds. First the learned potential PET-MAD-S 1.6 quenched them from the melt at about 70 K/ps, with springs to keep hot anions from pairing. r²SCAN then aged each by keeping whichever of over 100 local disturbances lowered it, and r²SCAN+rVV10 relaxed it to zero stress. Plain r²SCAN then relaxed its atoms once more. Each site is a random Si atom of a cell. The film only relaxes about the defect, and isn't melted or annealed with it, so an impurity that was there during growth may be bonded otherwise. Our plane-wave PAW DFT code relaxed each charge at fixed volume and spin, first in r²SCAN (500 eV) from distorted starts and from the neighbouring charges' structures, and then in HSE06 (450 eV) from the best of those, at the k-point (¼, ¼, ¼), with Γ too for the band edges. Spin–orbit coupling and zero-point motion are left out. Charged cells have Kumagai and Oba's correction, and vertical levels that of Gake et al., both in our own code, with the film's dielectric constants from perturbation theory in r²SCAN, at Γ in one to three of its cells.", "known_error": "In our tests, mostly on vacancies, H and main-group guests in oxides and nitrides, a site's thermodynamic level in HSE06 moved by 0.05 eV in VASP at the same structures (root mean square), by 0.2 in a cell four times as large, and by 0.2 with 60% more starts, which moved a mean of six sites by 0.1. Most hardly moved, and a few by 1 eV or more. Those starts moved HSE06's vertical levels by 0.4 eV, and formation energies in both HSE06 and r²SCAN by 0.2, apart from two sites in Si₃N₄. Where we compared them, HSE06's gaps of such cells lay from about 1.5 eV under measured ones (SiO₂ and AlN) to about 1 over (Nb₂O₅), so whether a level near an edge is in a real film's gap isn't settled.", "check_against_measurements": "In HSE06, eleven vertical levels in amorphous oxides were 0.9 eV from measured absorption, photoemission and detrapping energies (root mean square), which misses our bar of 0.6, though an absorption also has the attraction that these leave out. The error in a change was 1.2 eV, against 2.1 for predicting none. HSE06's thermodynamic levels in two silicate glasses failed against redox potentials in melts: under 80% of pairs were in order, and changes were worse than predicting none. A melt compensates each charge and these cells don't, and the errors follow the defect's charge, by about 1 eV for each unit.", "warnings": ["Some of these results are doubtful; see the notes after them."], "definitions": "A level is the Fermi level at which two relaxed charges are equal in energy, whatever barrier lies between them. A vertical level keeps the atoms of its first charge, and has no attraction between electron and hole. Each method's edges are its own highest filled and lowest empty levels of the same cell with nothing added. They can be tail states, and they and the film's own traps can lie on the miscoordinated atoms that a fast quench leaves. U is the level at which a charge gains an electron less that at which it loses one. It is given only at sites where every carrier is on or beside the defect, and the spin on the Fe changes in both steps with no bond between anions made or broken, so its mean needn't be the difference of the mean levels. A carrier counts as spread if under about half of it lies in a sphere of 15 atoms' volume. So small a cell can't hold a shallow, hydrogen-like state. A state with no unpaired electron is spin-restricted. Each method has its own state of each charge, which is the lowest that it found, except that one with a spread carrier has to be 0.7 eV lower to count, and one with a carrier trapped elsewhere 0.5 eV. Charges that weren't tried can be lower, as the film itself can trap further carriers. A bond is any contact within 0.45 Å of the covalent radii's sum that no third atom bridges at over 80°. Formation energies have the Fermi level at the method's own valence edge, and exchange atoms with bcc Fe and Si. They leave out what the glass itself gained, where undoing the defect shows a gain. If the Fe held all the change, its formal valence would be the charge plus 4. An atom's spin or share is that in its Voronoi cell.", "charges_tried": ["+1", "0", "−1", "−2"], "charges_left_out_as_too_large_for_the_cell": ["−3"], "site": "1 of 6", "place_angstrom": [0.93, 3.14, 1.79], "bonds_of_the_Si_that_was_there_in_r2scan": "O at 1.58, O at 1.62, O at 1.66, O at 1.66 Å", "the_host_cells_atoms_by_number_of_bonds_in_r2scan": {"Na": {"3": 1, "4": 3, "5": 14, "6": 6}, "O": {"2": 11, "3": 17, "4": 27, "5": 4, "6": 1}, "Si": {"4": 24}}, "structure_before_relaxing_made_from_the_r2scan_host": {"lattice_angstrom": [[12.011, 0.877, -0.035], [0.851, 10.772, -0.012], [-0.029, -0.018, 11.236]], "positions_angstrom": {"Na1": [7.62, 5.84, 0.8], "Na2": [4.38, 6.25, 11.84], "Na3": [0.44, 5.68, 6.76], "Na4": [9.49, 5.07, 7.86], "Na5": [1.37, 4.68, 10.1], "Na6": [3.37, 4.4, 6.81], "Na7": [8.81, 5.29, 3.95], "Na8": [2.99, 1.57, 0.55], "Na9": [11.95, 12.07, 7.56], "Na10": [4.65, 8.24, 6.2], "Na11": [1.61, 8.76, 6.43], "Na12": [2.65, 6.57, 4.48], "Na13": [12.1, 2.17, -1.08], "Na14": [5.91, 3.42, 10.38], "Na15": [7.43, 7.71, 9.42], "Na16": [8.22, 2.58, 5.24], "Na17": [9.99, 9.94, 6.75], "Na18": [7.41, 7.35, 6.47], "Na19": [9.39, 4.0, -0.16], "Na20": [5.84, 5.14, 4.78], "Na21": [8.21, 1.32, 0.25], "Na22": [3.17, 0.9, 8.67], "Na23": [13.35, 8.02, 1.17], "Na24": [2.75, 2.25, 4.67], "O25": [2.9, 6.75, 6.87], "O26": [1.02, 2.99, 0.22], "O27": [11.37, 6.9, 0.41], "O28": [0.86, 3.0, 5.67], "O29": [11.98, 9.86, 7.82], "O30": [2.44, 3.03, 2.46], "O31": [2.97, 10.06, 2.32], "O32": [6.03, 1.63, 2.39], "O33": [4.93, 4.0, 1.95], "O34": [5.46, 0.33, 7.29], "O35": [7.12, 3.8, 3.55], "O36": [1.44, 3.99, 8.05], "O37": [7.44, 8.08, 2.08], "O38": [8.1, 9.16, 7.69], "O39": [4.92, 1.45, 10.61], "O40": [9.59, 5.55, 1.85], "O41": [5.16, 1.25, 4.84], "O42": [7.55, 5.03, 6.58], "O43": [-0.01, 1.89, 2.36], "O44": [8.94, 8.11, 11.31], "O45": [8.95, 1.47, 7.12], "O46": [3.0, 8.96, 4.74], "O47": [6.07, 5.99, 10.39], "O48": [7.32, 3.4, 0.89], "O49": [5.43, 4.53, 8.25], "O50": [5.05, 10.17, 0.7], "O51": [12.51, 8.03, 5.18], "O52": [4.84, 8.09, 2.28], "O53": [6.32, 9.97, 3.37], "O54": [1.2, 10.86, 4.17], "O55": [10.55, 5.5, 5.42], "O56": [10.64, 9.71, 4.36], "O57": [11.06, 7.59, 2.88], "O58": [12.94, 9.41, 2.99], "O59": [3.64, 6.04, 9.37], "O60": [7.41, 0.73, 9.11], "O61": [3.64, 2.17, 6.77], "O62": [1.14, 6.76, 8.88], "O63": [2.75, 10.77, 10.45], "O64": [0.85, 8.82, 10.41], "O65": [2.97, 8.58, 8.86], "O66": [9.48, 9.9, 2.0], "O67": [9.66, 1.99, 9.76], "O68": [7.73, 3.33, 8.65], "O69": [10.6, 2.93, 4.62], "O70": [3.7, 4.48, 4.32], "O71": [10.75, 8.28, 9.52], "O72": [2.85, 5.65, 2.03], "O73": [6.28, 7.47, 4.47], "O74": [10.83, 11.92, 2.89], "O75": [7.56, 10.33, 0.49], "O76": [11.12, 3.67, 7.22], "O77": [6.26, 2.77, 6.53], "O78": [9.43, 5.98, 9.9], "O79": [1.09, 1.25, 7.94], "O80": [6.3, 9.84, 9.55], "O81": [3.18, 8.37, 0.29], "O82": [0.23, 4.48, 2.38], "O83": [5.69, 7.16, 7.97], "O84": [7.67, 0.48, 4.11], "Si85": [0.84, 2.69, 7.38], "Si86": [5.29, 6.03, 8.99], "Si87": [8.54, 1.85, 8.61], "Si88": [7.32, 10.38, 8.34], "Si89": [12.15, 8.95, 9.09], "Si90": [2.09, 9.58, 3.62], "Si91": [4.02, 9.2, 1.42], "Si92": [8.34, 9.1, 1.18], "Si93": [6.07, 0.66, 3.66], "Si94": [2.45, 9.25, 10.28], "Si95": [5.08, 1.65, 6.42], "Si96": [6.21, 8.36, 3.17], "Si97": [10.13, 7.22, 10.57], "Si98": [-0.75, 1.09, 3.53], "Si99": [6.15, 10.74, 10.91], "Si100": [11.22, 4.1, 5.61], "Si101": [11.81, 8.59, 3.91], "Si102": [9.86, 10.7, 3.35], "Si103": [6.78, 3.99, 7.48], "Si104": [10.98, 6.28, 1.92], "Si105": [2.73, 7.0, 8.41], "Si106": [6.43, 3.26, 2.22], "Si107": [3.49, 4.37, 2.73], "Fe108": [0.93, 3.14, 1.79]}}, "gap_in_hse06_ev": 5.46, "gap_in_r2scan_ev": 4.35, "levels": [{"charges": "+1/0", "above_valence_edge_in_hse06_ev": 0.4, "below_conduction_edge_in_hse06_ev": 5.06, "above_valence_edge_in_r2scan_ev": 0.1}, {"charges": "0/−1", "above_valence_edge_in_hse06_ev": 1.73, "below_conduction_edge_in_hse06_ev": 3.74, "above_valence_edge_in_r2scan_ev": 1.5}, {"charges": "−1/−2", "above_valence_edge_in_hse06_ev": 4.45, "below_conduction_edge_in_hse06_ev": 1.01, "above_valence_edge_in_r2scan_ev": 3.89}], "vertical_levels": [{"from_charge": "+1", "to_charge": "0", "above_valence_edge_in_hse06_ev": 2.17, "below_conduction_edge_in_hse06_ev": 3.29}, {"from_charge": "0", "to_charge": "−1", "above_valence_edge_in_hse06_ev": 3.84, "below_conduction_edge_in_hse06_ev": 1.62}, {"from_charge": "−1", "to_charge": "0", "above_valence_edge_in_hse06_ev": 0.37, "below_conduction_edge_in_hse06_ev": 5.1}, {"from_charge": "−1", "to_charge": "−2", "above_valence_edge_in_hse06_ev": 6.59, "below_conduction_edge_in_hse06_ev": -1.13, "notes_on_hse06": ["Here it lies within the conduction band."]}, {"from_charge": "−2", "to_charge": "−1", "above_valence_edge_in_hse06_ev": 2.9, "below_conduction_edge_in_hse06_ev": 2.56}], "u_by_charge_in_hse06_ev": {"0": 1.33, "−1": 2.73}, "states_in_hse06": [{"charge": "+1", "unpaired_electrons": 3, "carriers": "on or beside the defect", "lowest_of_the_charges_tried_at_fermi_levels": "below 0.40 eV", "formation_energy_in_r2scan_ev": 5.35, "correction_included_in_hse06_ev": 0.37, "bonds_of_the_added_Fe": "O at 1.64, O at 1.71, O at 1.85, O at 1.87, O at 1.92 Å", "atoms_with_most_spin": [{"atom": "Fe108", "spin": 2.67}, {"atom": "O26", "spin": 0.21, "from_the_added_atom_angstrom": 1.6, "bonds": "Fe at 1.64, Na at 2.30, Na at 2.43, Na at 2.63 Å"}, {"atom": "O82", "spin": 0.11, "from_the_added_atom_angstrom": 1.7, "bonds": "Si at 1.63, Fe at 1.71 Å"}], "other_minima": [{"uncorrected_energy_over_this_in_hse06_ev": -0.07, "unpaired_electrons": 5, "carriers": "some trapped elsewhere in the film"}, {"uncorrected_energy_over_this_in_hse06_ev": 0.15, "unpaired_electrons": 5, "carriers": "some trapped elsewhere in the film"}, {"uncorrected_energy_over_this_in_hse06_ev": 0.19, "unpaired_electrons": 3}, {"uncorrected_energy_over_this_in_hse06_ev": 0.31, "unpaired_electrons": 5}, {"uncorrected_energy_over_this_in_hse06_ev": 0.36, "unpaired_electrons": 3}, {"uncorrected_energy_over_this_in_hse06_ev": 0.44, "unpaired_electrons": 1}, {"uncorrected_energy_over_this_in_hse06_ev": 0.63, "unpaired_electrons": 1}, {"uncorrected_energy_over_this_in_hse06_ev": 0.78, "unpaired_electrons": 1}], "unpaired_electrons_tried_in_either_method": [1, 3, 5], "starts": {"HSE06": 10, "r²SCAN": 28}, "largest_force_ev_per_angstrom": 0.035, "relaxed_positions_of_atoms_that_moved_over_0.15_angstrom": {"Na1": [7.42, 5.9, 0.95], "Na2": [4.11, 6.03, 11.86], "Na4": [9.53, 5.15, 7.69], "Na5": [1.24, 4.74, 10.03], "Na8": [2.98, 1.31, 0.8], "Na9": [11.94, 12.12, 7.97], "Na11": [1.94, 9.62, 6.75], "Na12": [2.67, 6.67, 4.7], "Na13": [11.76, 1.99, -0.18], "Na19": [8.99, 4.11, -0.51], "Na22": [3.03, 1.22, 8.81], "Na23": [12.74, 8.58, 1.0], "Na24": [2.48, 1.51, 4.98], "O26": [1.39, 3.1, 0.39], "O27": [11.29, 6.86, 0.24], "O28": [0.89, 3.14, 5.63], "O30": [2.71, 2.59, 2.82], "O34": [5.58, 0.28, 7.18], "O36": [1.5, 3.68, 8.18], "O39": [4.78, 1.39, 10.64], "O40": [9.42, 5.82, 1.84], "O43": [0.08, 1.87, 2.19], "O46": [3.04, 9.11, 4.86], "O47": [5.93, 5.96, 10.51], "O50": [5.0, 9.98, 0.57], "O51": [12.49, 7.84, 5.06], "O54": [1.3, 10.97, 4.13], "O57": [11.2, 7.75, 2.63], "O63": [2.55, 10.81, 10.48], "O69": [10.68, 3.02, 4.49], "O70": [3.8, 4.64, 4.39], "O72": [2.46, 4.82, 2.03], "O78": [9.32, 6.07, 9.73], "O79": [1.19, 1.02, 7.42], "O81": [3.0, 8.35, 0.34], "O82": [-0.04, 4.45, 2.33], "Si85": [0.87, 2.56, 7.26], "Si97": [10.05, 7.27, 10.42], "Si98": [-0.66, 1.15, 3.42], "Si104": [10.86, 6.4, 1.79], "Si107": [3.6, 4.02, 2.96], "Fe108": [1.26, 3.39, 2.0]}}, {"charge": "0", "unpaired_electrons": 4, "carriers": "on or beside the defect", "lowest_of_the_charges_tried_at_fermi_levels": "above 0.40 eV and below 1.73 eV", "formation_energy_in_r2scan_ev": 5.45, "bonds_of_the_added_Fe": "O at 1.67, O at 1.84, O at 1.99, O at 1.99, O at 2.02 Å", "shortest_new_or_shortened_unbridged_contacts_between_the_films_cations": ["Na10–Na22 at 3.50 Å"], "atoms_with_most_spin": [{"atom": "Fe108", "spin": 3.43}, {"atom": "O26", "spin": 0.2, "from_the_added_atom_angstrom": 1.7, "bonds": "Fe at 1.67, Na at 2.35, Na at 2.35, Na at 2.47 Å"}, {"atom": "O30", "spin": 0.17, "from_the_added_atom_angstrom": 2.0, "bonds": "Si at 1.65, Fe at 1.99, Na at 2.33, Na at 2.55 Å"}], "other_minima": [{"uncorrected_energy_over_this_in_hse06_ev": 0.08, "unpaired_electrons": 4}], "unpaired_electrons_tried_in_either_method": [0, 2, 4], "starts": {"HSE06": 2, "r²SCAN": 26}, "largest_force_ev_per_angstrom": 0.019, "relaxed_positions_of_atoms_that_moved_over_0.15_angstrom": {"Na2": [4.07, 6.11, 11.74], "Na3": [1.62, 5.47, 5.24], "Na4": [9.47, 5.0, 8.27], "Na5": [1.11, 4.63, 10.05], "Na6": [3.32, 4.07, 7.51], "Na7": [8.12, 5.56, 4.17], "Na8": [3.57, 1.77, 1.06], "Na9": [12.08, 11.77, 8.38], "Na10": [4.87, 9.16, 7.79], "Na11": [1.49, 9.46, 6.42], "Na12": [3.47, 7.45, 4.68], "Na13": [11.87, 2.06, -0.24], "Na14": [6.1, 3.53, 10.46], "Na15": [7.65, 7.63, 9.47], "Na16": [8.32, 2.63, 5.33], "Na18": [7.22, 7.42, 6.45], "Na19": [9.66, 4.25, 0.69], "Na20": [5.48, 5.18, 4.95], "Na21": [8.13, 1.5, 0.32], "Na22": [2.41, 1.33, 8.77], "Na23": [12.89, 7.82, 1.21], "Na24": [2.32, 1.49, 4.96], "O25": [3.19, 6.46, 6.71], "O26": [1.49, 2.82, 0.25], "O27": [11.54, 6.36, 0.23], "O28": [0.83, 3.32, 5.57], "O29": [11.91, 9.64, 7.89], "O30": [2.51, 2.87, 2.83], "O31": [3.01, 10.2, 2.02], "O34": [5.63, 0.21, 7.17], "O35": [6.83, 3.8, 3.76], "O36": [1.28, 3.33, 8.3], "O37": [7.42, 8.09, 1.86], "O39": [5.2, 1.51, 10.7], "O40": [9.5, 5.82, 2.41], "O43": [-0.55, 2.27, 1.77], "O44": [9.38, 8.19, 11.39], "O45": [9.2, 1.5, 7.2], "O46": [2.92, 9.7, 4.63], "O47": [5.91, 5.92, 10.53], "O48": [7.33, 3.52, 1.12], "O50": [5.09, 10.17, 0.48], "O51": [12.82, 8.42, 5.19], "O54": [1.18, 11.34, 3.55], "O55": [10.59, 5.82, 4.83], "O56": [10.82, 10.03, 4.38], "O57": [11.23, 7.78, 3.08], "O58": [12.99, 9.67, 2.86], "O59": [3.61, 5.94, 9.26], "O61": [3.66, 1.97, 6.89], "O62": [1.17, 6.44, 8.48], "O63": [2.14, 10.54, 10.04], "O64": [0.81, 8.18, 10.33], "O65": [2.88, 8.4, 8.67], "O66": [9.44, 9.9, 2.15], "O69": [10.58, 3.23, 4.32], "O70": [3.51, 5.2, 3.96], "O71": [10.74, 7.65, 9.3], "O72": [2.37, 4.98, 1.5], "O73": [6.36, 7.36, 4.23], "O74": [10.64, 12.13, 2.74], "O75": [7.71, 10.28, 0.38], "O76": [10.91, 4.04, 6.86], "O78": [9.11, 5.86, 10.31], "O79": [0.69, 1.05, 7.05], "O81": [3.19, 8.38, 0.12], "O82": [0.19, 4.48, 3.02], "O83": [5.79, 7.19, 8.16], "Si85": [0.51, 2.62, 7.13], "Si88": [7.49, 10.36, 8.28], "Si89": [12.08, 8.47, 8.91], "Si90": [2.06, 9.97, 3.34], "Si91": [4.03, 9.24, 1.22], "Si92": [8.5, 9.08, 1.14], "Si94": [2.23, 8.98, 10.1], "Si96": [6.26, 8.35, 3.01], "Si97": [10.24, 6.92, 10.7], "Si98": [-0.93, 1.45, 3.09], "Si99": [6.31, 10.75, 10.84], "Si100": [11.22, 4.4, 5.28], "Si101": [12.0, 8.9, 3.97], "Si104": [10.82, 6.18, 3.16], "Si105": [2.73, 6.81, 8.16], "Si106": [6.32, 3.3, 2.35], "Si107": [3.33, 4.29, 2.68], "Fe108": [1.03, 3.53, 1.68]}}, {"charge": "−1", "unpaired_electrons": 5, "carriers": "on or beside the defect", "lowest_of_the_charges_tried_at_fermi_levels": "above 1.73 eV and below 4.45 eV", "formation_energy_in_r2scan_ev": 6.95, "correction_included_in_hse06_ev": 0.22, "bonds_of_the_added_Fe": "O at 1.77, O at 1.85, O at 1.92, O at 1.96 Å", "atoms_with_most_spin": [{"atom": "Fe108", "spin": 4.15}, {"atom": "O26", "spin": 0.39, "from_the_added_atom_angstrom": 1.8, "bonds": "Fe at 1.77, Na at 2.14, Na at 2.28, Na at 2.34 Å"}, {"atom": "O82", "spin": 0.15, "from_the_added_atom_angstrom": 1.8, "bonds": "Si at 1.59, Fe at 1.85, Na at 2.72 Å"}, {"atom": "O30", "spin": 0.13, "from_the_added_atom_angstrom": 1.9, "bonds": "Si at 1.66, Fe at 1.92, Na at 2.27, Na at 2.37 Å"}], "other_minima": [{"uncorrected_energy_over_this_in_hse06_ev": 0.22, "unpaired_electrons": 5}], "unpaired_electrons_tried_in_either_method": [1, 3, 5], "starts": {"HSE06": 3, "r²SCAN": 30}, "largest_force_ev_per_angstrom": 0.031, "relaxed_positions_of_atoms_that_moved_over_0.15_angstrom": {"Na5": [1.52, 4.61, 9.92], "Na7": [9.0, 5.18, 3.89], "Na9": [11.99, 12.13, 8.07], "Na11": [1.91, 9.66, 6.69], "Na13": [11.94, 2.02, -0.23], "Na21": [8.25, 1.33, 0.43], "Na22": [3.03, 1.23, 8.83], "Na23": [13.41, 7.83, 1.27], "O26": [1.25, 2.99, 0.04], "O30": [2.8, 2.97, 2.54], "O33": [5.16, 4.16, 2.08], "O35": [7.3, 3.76, 3.64], "O36": [1.55, 3.77, 7.95], "O43": [-0.26, 1.83, 2.09], "O45": [9.04, 1.48, 7.27], "O54": [1.12, 10.91, 4.05], "O57": [10.86, 7.74, 2.88], "O67": [9.64, 1.97, 9.91], "O70": [3.86, 4.53, 4.43], "O72": [2.98, 5.62, 2.13], "O76": [11.21, 3.54, 7.15], "O79": [1.21, 1.02, 7.5], "O82": [0.23, 4.76, 2.43], "Si85": [0.92, 2.54, 7.19], "Si98": [-0.84, 1.12, 3.38], "Si106": [6.58, 3.3, 2.3], "Si107": [3.66, 4.36, 2.84], "Fe108": [1.06, 3.25, 1.78]}}, {"charge": "−2", "unpaired_electrons": 4, "carriers": "on or beside the defect", "lowest_of_the_charges_tried_at_fermi_levels": "above 4.45 eV", "formation_energy_in_r2scan_ev": 10.84, "correction_included_in_hse06_ev": 0.92, "bonds_of_the_added_Fe": "O at 1.83, O at 2.04, O at 2.07, O at 2.18, Na at 2.91 Å", "atoms_with_most_spin": [{"atom": "Fe108", "spin": 3.61}, {"atom": "O26", "spin": 0.17, "from_the_added_atom_angstrom": 1.8, "bonds": "Fe at 1.83, Na at 2.21, Na at 2.29, Na at 2.44, Na at 2.69 Å"}], "other_minima": [{"uncorrected_energy_over_this_in_hse06_ev": 0.09, "unpaired_electrons": 4}], "unpaired_electrons_tried_in_either_method": [0, 2, 4], "starts": {"HSE06": 2, "r²SCAN": 21}, "largest_force_ev_per_angstrom": 0.019, "relaxed_positions_of_atoms_that_moved_over_0.15_angstrom": {"Na1": [7.91, 5.45, 0.47], "Na2": [4.44, 5.95, 12.13], "Na3": [-0.01, 5.98, 6.78], "Na4": [9.44, 4.76, 8.09], "Na5": [1.25, 4.83, 9.83], "Na7": [8.26, 5.6, 3.78], "Na8": [2.93, 1.5, 0.8], "Na9": [11.95, 12.13, 7.81], "Na10": [4.87, 9.03, 7.54], "Na11": [1.73, 9.03, 6.35], "Na12": [2.8, 6.6, 4.64], "Na13": [11.89, 2.21, -0.47], "Na14": [5.92, 3.27, 10.45], "Na15": [7.61, 7.6, 9.45], "Na16": [8.45, 2.7, 5.22], "Na18": [7.27, 7.29, 6.42], "Na19": [10.76, 4.74, 0.3], "Na21": [8.75, 1.82, 0.44], "Na22": [2.48, 1.7, 8.98], "Na23": [13.23, 7.82, 1.23], "Na24": [2.52, 1.7, 4.81], "O25": [3.22, 7.28, 6.8], "O26": [1.3, 3.1, -0.07], "O27": [11.66, 6.86, -0.02], "O28": [0.89, 3.24, 5.24], "O29": [12.01, 9.97, 7.7], "O30": [2.81, 2.76, 2.77], "O31": [3.17, 10.18, 2.25], "O32": [6.02, 1.57, 2.59], "O33": [5.05, 4.08, 2.22], "O35": [7.2, 3.69, 3.68], "O36": [1.25, 4.33, 7.65], "O37": [7.3, 8.06, 1.7], "O40": [9.59, 6.02, 2.0], "O41": [5.01, 1.02, 4.94], "O43": [-1.4, 1.95, 1.36], "O44": [9.22, 8.32, 11.2], "O46": [2.58, 10.25, 4.81], "O47": [5.92, 5.73, 10.47], "O48": [7.24, 3.33, 1.0], "O50": [5.15, 9.85, 0.55], "O51": [12.72, 8.19, 5.17], "O53": [6.3, 9.82, 3.33], "O54": [1.03, 11.45, 3.02], "O55": [10.45, 5.96, 4.55], "O57": [11.49, 7.75, 2.84], "O58": [13.06, 9.72, 3.03], "O59": [3.6, 6.05, 9.2], "O60": [7.5, 0.66, 9.02], "O61": [3.61, 2.07, 6.93], "O62": [1.22, 6.92, 8.61], "O63": [2.56, 10.81, 10.51], "O65": [3.06, 8.67, 9.0], "O66": [9.35, 9.66, 2.24], "O67": [9.73, 2.02, 9.61], "O69": [10.51, 3.24, 4.09], "O70": [3.8, 4.61, 4.54], "O71": [10.75, 8.22, 9.17], "O72": [2.72, 5.32, 2.19], "O73": [6.6, 7.24, 4.16], "O74": [10.4, 11.94, 2.96], "O76": [10.97, 4.44, 6.43], "O79": [0.72, 1.72, 7.57], "O80": [6.46, 9.75, 9.54], "O81": [3.0, 8.36, 0.38], "O82": [-0.05, 4.21, 3.05], "O83": [5.85, 7.11, 8.16], "O84": [7.53, 0.24, 4.34], "Si85": [0.54, 3.13, 6.9], "Si89": [12.14, 9.0, 8.92], "Si90": [1.97, 10.19, 3.38], "Si93": [5.99, 0.51, 3.78], "Si95": [5.01, 1.54, 6.5], "Si96": [6.28, 8.23, 2.99], "Si97": [10.31, 7.27, 10.46], "Si98": [-1.26, 1.4, 2.82], "Si100": [11.36, 4.52, 4.71], "Si101": [12.02, 8.82, 3.94], "Si102": [9.71, 10.6, 3.48], "Si104": [10.82, 6.26, 2.94], "Si105": [2.81, 7.17, 8.31], "Si106": [6.45, 3.19, 2.37], "Si107": [3.56, 4.17, 3.02], "Fe108": [1.34, 3.71, 1.65]}}], "notes_on_the_results": {"warnings": ["HSE06 often shares a hole between two O in silica, as at five of our six sites of Al there, where spin resonance finds it on one."]}}